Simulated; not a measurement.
{"formula": "La5CoSb2", "space_group": "Pbam", "property": "optical response and colour of a metal", "method": {"name": "r²SCAN+rVV10", "program": "dft", "known_error": "In our tests on 21 metals, its reflectance near 633 nm missed the measured one by 4 percentage points in the median, but by 19 to 28 in copper, TiN and AuAl₂, and in an earlier test by 38 in VN."}, "notes": ["The spectrum is that of independent particles, without local fields or spin–orbit coupling. The free electrons' damping isn't calculated, but taken as 0.1 eV. The transitions between bands are smeared by 0.1 eV, and their lifetimes, which would smooth peaks and dips, are left out.", "A reflectance is a flat surface's at normal incidence, and the colour is that of its mirror reflection in daylight. They and ε are means over polarisations. The film is free-standing and has that mean ε, and the sunlight is AM1.5G. The sphere is far smaller than the wavelength, and a value for a range is a mean over photon energy.", "r²SCAN+rVV10 misplaces the f levels of La, so the transitions from or to them are unreliable.", "The lowest plasmon is taken as the first energy at which ε₁ rises through zero with an ε₂ under 2, or under 5 if that zero is sharp. The strongest peak of energy loss can lie far higher. Over 8 eV ε₁ often grazes zero, so the plasmon can be many eV wide, and another zero could have counted. Its energy hasn't been tested against measurement."], "structure": {"cell": {"a": 8.259, "b": 12.498, "c": 4.728}, "sites": [["La", "2a", 0, 0, 0], ["La", "4g", 0.1096, 0.3143, 0], ["La", "4h", 0.2046, 0.5586, 0.5], ["Co", "2c", 0, 0.5, 0], ["Sb", "4h", 0.0939, 0.8235, 0.5]], "relaxed_in": "r²SCAN+rVV10", "starting_structure": "a calculated one from the Alexandria database"}, "values": {"unscreened_plasma_energy_of_free_electrons_eV": 1.83, "least_unscreened_plasma_energy_over_polarisations_eV": 1.25, "polarisation_of_plasmon_and_onset": "along c", "lowest_plasmon_eV": 11.36, "interband_onset_eV": null, "reflectance_percent": {"450 nm": 43, "550 nm": 44, "633 nm": 45, "650 nm": 44}, "permittivity_at_633_nm": {"ε1": 4.8, "ε2": 15}, "interband_ε2": {"0.5 eV": 61, "0.75 eV": 40, "1 eV": 29, "1.25 eV": 16, "1.5 eV": 12, "2 eV": 15, "3 eV": 11, "5 eV": 8.1}, "colour_CIELAB": {"L*": 73, "a*": 0, "b*": 2, "C*": 2}, "sunlight_absorbed_by_an_opaque_piece_percent": 51, "daylight_through_a_10_nm_film_percent": 31, "width_of_hyperbolic_range_eV": 0.0, "absorption_of_a_small_sphere_in_water_um2_per_um3": {"400 to 700 nm": 16, "700 to 1350 nm": 7.8}, "mean_interband_ε2_from_800_to_2500_nm": 29}, "ground_state": {"method": "r²SCAN+rVV10", "program": "dft", "energy_above_hull_meV_per_atom": 0, "magnetic_order": "none"}, "notes_on_the_results": {"notes": ["The free electrons' plasma energy is 1.83 eV (1.9 along a, 1.2 along b and 2.2 along c). The plasmon is given for light polarised along c, where the crystal conducts best. That polarisation's ε₁ first rises through zero at 1.52 eV, but with an ε₂ of 10 that is too damped to count as a plasmon. The lowest zero that is sharp, or has little loss, is the plasmon at 11.36 eV.", "For light polarised along c, the ε₂ of the transitions between bands is already over 1 at 0.3 eV, the lowest energy that is looked at, so no onset is given. A clear window, in which it stays under 1 just above the plasmon, is looked for only where the plasmon lies under 5 eV.", "At 633 nm, by axis, ε is 3.2 + 15i along a, 5.4 + 19i along b and 5.8 + 11i along c. Depending on the polarisation, it reflects 46% along a, 49% along b and 38% along c, a contrast of 11 points.", "The absorption of a small sphere of it in water has no strong, clear peak between 0.5 and 5 eV, but rises to 59 μm² per μm³ by 5 eV. The sphere's plasmon needs ε₁ near −3.5 and a small ε₂.", "From 3.63 eV to 4.13 eV, ε₁ is negative for one polarisation and positive for another, and that is the widest of several such stretches. But to count as hyperbolic it has to be larger in size than ε₂ in both, and no such range is 0.05 eV wide. Within that stretch it comes nearest at 3.90 eV, where ε is −0.55 + 9.8i along a, −1.5 + 11i along b and 1.6 + 11i along c."]}, "run_times": {"this_property": ["r²SCAN+rVV10 single point with independent-particle optics (16 atoms, 120 k-points, 30-point k-mesh for the optics, 365 bands, k·p interpolation between the k-points): 94 s on 16 vCPUs (AMD EPYC)."]}}